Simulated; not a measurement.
{"formula": "Mg14ZnFeO16", "space_group": "P4/mmm", "property": "relaxed structure and formation energy", "method": {"name": "r²SCAN+U (U = 2.5 eV on Fe)", "program": "dft", "known_error": "On oxides and halides with a U in our tests, it missed measured formation enthalpies by 0.03 eV per atom and volumes by 1% on average. Its competing phases and elements may have used any of our builds. Put on one zero, their energies agreed within 0.13 meV per atom in nine of ten, but about one magnetic run in fifty ended in another state."}, "notes": ["A learned potential took the relaxation's first steps, and DFT finished it. No distortion of lower symmetry was looked for, except any that an order of spins or orbitals brings, so the crystal may be unstable against one.", "The hull is built from a list of measured and predicted phases of these elements, in the same method. Most of those were relaxed by a learned potential and then loosely by DFT, which in a few left the potential's cell as it was.", "The energies of the metals with a U, and of O₂, F₂ and Cl₂, each have a shift that is fitted to measured formation enthalpies.", "A label such as Mg1 counts that element's sites, in the structure's order.", "The formation energy is relative to hcp Mg, hcp Zn, Fe's fitted energy and O₂'s fitted energy.", "The relaxed crystal is itself among the listed phases, one from the Materials Project.", "In our tests on oxides, the gap in r²SCAN with a U missed measured ones by 0.5 eV on average, and was about as often too wide as too narrow.", "r²SCAN+U can choose the wrong magnetic order, or give one to a crystal that really has none."], "caution": "Some of these results are doubtful; see the notes after them.", "structure": {"cell": {"a": 8.453, "c": 4.204}, "sites": [["Mg", "2e", 0, 0.5, 0.5], ["Mg", "4k", 0.25, 0.25, 0.5], ["Mg", "4l", 0.2496, 0, 0], ["Mg", "4n", 0.2472, 0.5, 0], ["Zn", "1b", 0, 0, 0.5], ["Fe", "1d", 0.5, 0.5, 0.5], ["O", "1a", 0, 0, 0], ["O", "1c", 0.5, 0.5, 0], ["O", "2f", 0, 0.5, 0], ["O", "4j", 0.2502, 0.2502, 0], ["O", "4m", 0.2523, 0, 0.5], ["O", "4o", 0.244, 0.5, 0.5]], "relaxed_in": "r²SCAN+U (U = 2.5 eV on Fe)", "before_relaxation": {"source": "a calculated one from the Materials Project", "space_group": "P4/mmm", "cell": {"a": 8.545, "c": 4.263}, "sites": [["Mg", "2e", 0, 0.5, 0.5], ["Mg", "4k", 0.2497, 0.2497, 0.5], ["Mg", "4l", 0.2501, 0, 0], ["Mg", "4n", 0.2491, 0.5, 0], ["Zn", "1b", 0, 0, 0.5], ["Fe", "1d", 0.5, 0.5, 0.5], ["O", "1a", 0, 0, 0], ["O", "1c", 0.5, 0.5, 0], ["O", "2f", 0, 0.5, 0], ["O", "4j", 0.2501, 0.2501, 0], ["O", "4m", 0.2531, 0, 0.5], ["O", "4o", 0.2454, 0.5, 0.5]]}}, "values": {"formation_energy_eV_per_atom": -2.854, "energy_above_hull_meV_per_atom": 10, "band_gap_eV": 3.19, "density_g_per_cm3": 3.97, "volume_Å3_per_atom": 9.39, "magnetic_order": "antiferromagnetic", "kind_of_order_is_decided_in_this_method": true, "net_moment_μB_per_formula_unit": 0.0, "dimensions_of_bonding": 3, "is_polar": false, "nearest_neighbours_Å": {"Mg–O": 2.06, "Fe–O": 2.1, "Zn–O": 2.1}, "neighbours": {"Mg1, Mg2, Mg3 and Mg4": "6 O at 2.06 to 2.14 Å [MgO₆ octahedron]", "Zn": "6 O (2 at 2.10 and 4 at 2.13 Å) [ZnO₆ octahedron]", "Fe": "6 O (2 at 2.10 and 4 at 2.16 Å) [FeO₆ octahedron]", "O1": "2 Zn at 2.10 Å and 4 Mg at 2.11 Å", "O2": "2 Fe at 2.10 Å and 4 Mg at 2.14 Å", "O3 and O4": "6 Mg at 2.09 to 2.12 Å", "O5": "5 Mg (1 at 2.09, 2 at 2.10 and 2 at 2.11 Å) and 1 Zn at 2.13 Å", "O6": "5 Mg (1 at 2.06, 2 at 2.10 and 2 at 2.11 Å) and 1 Fe at 2.16 Å"}, "shortest_distances_of_other_pairs_Å": {"Mg–Mg": 2.96, "Mg–Zn": 2.98, "Mg–Fe": 2.99}, "lowest_mixture_of_other_formulas": [{"formula": "MgO", "space_group": "Fm-3m", "share_of_atoms": 0.854, "formation_energy_eV_per_atom": -3.047, "structure_is_from": "the Materials Project"}, {"formula": "MgFe2O4", "space_group": "P4_122", "share_of_atoms": 0.073, "formation_energy_eV_per_atom": -2.111, "structure_is_from": "the Materials Project"}, {"formula": "ZnO", "space_group": "P6_3mc", "share_of_atoms": 0.062, "formation_energy_eV_per_atom": -1.71, "structure_is_from": "the Materials Project"}, {"formula": "Fe", "share_of_atoms": 0.01}], "energy_above_that_mixture_meV_per_atom": 10}, "notes_on_the_results": {"notes": ["Through its 6 O, each Mg shares edges with 10 to 12 Mg, 0 to 2 Zn and 0 to 2 Fe, and corners with 2 to 6 Mg (Mg–O–Mg 177 to 180°), 0 to 2 Zn and 0 to 2 Fe. Through its 6 O, Zn shares edges with 12 Mg, and corners with 4 Mg and 2 Zn (Zn–O–Zn 180°). Through its 6 O, Fe shares edges with 12 Mg, and corners with 4 Mg and 2 Fe (Fe–O–Fe 180°).", "Another structure of this formula, one from the Materials Project in space group Pmmm, lies 2 meV per atom above the crystal, which counts as a tie, and has nearly the same volume.", "The lowest calculated mixture of competing phases rests on the fitted energy of Fe, with which that metal's compounds are usually off by 0.1 eV for each of its atoms, and seldom by over 0.3. Alloys and other metal-rich compounds of Fe are left out in r²SCAN+U, and one of them might lower the mixture.", "Occupations of the d shells' natural orbitals, out of 1 for each spin, with U = 2.5 eV on Fe: Fe, majority 1.00 × 4, 0.99 and minority 0.99, 0.14, 0.10, 0.04 × 2.", "The electrons with a U may settle in several states, and this is the lowest that a search found in this cell.", "Whether the band gap is direct is left open, since the calculated cell, of 64 atoms, is nearly 32 copies of a smaller one, whose bands it folds together."]}, "run_times": {"relaxation_and_ground_state": ["The learned potential PET-OMat, first guess at the structure, which DFT may not use (32 atoms): 7 s on 4 vCPUs (AMD EPYC).", "r²SCAN+U single point, 3 runs (32 atoms, 32 k-points, spin-polarised): 49 to 54 s each on 4 vCPUs (AMD EPYC), summing to 2.6 min.", "r²SCAN+U search for the lowest filling of the orbitals, 2 runs (spin-polarised, light settings): 21 s (64 atoms, 4 k-points) and 71 s (32 atoms, 8 k-points) on 4 vCPUs (AMD EPYC).", "r²SCAN+U single point, 8 runs (32 atoms): from 12 s (32 k-points, light settings) to 29 s (32 k-points, spin-polarised) on 4 vCPUs (AMD EPYC), summing to 2.9 min.", "r²SCAN+U single point, 9 runs (spin-polarised): from 8 s (64 atoms, 3×3×3 k-mesh, light settings) to 28 s (64 atoms, 5×5×5 k-mesh) on 16 vCPUs (AMD EPYC), summing to 2.0 min.", "r²SCAN+U relaxation (32 atoms, 32 k-points, spin-polarised, 5 steps): 21 s on 16 vCPUs (AMD EPYC).", "r²SCAN+U single point with band energies, 2 runs (64 atoms, 5×5×5 k-mesh, spin-polarised): 44 s (bands at 24 k-points) and 95 s (bands at 52 k-points) on 16 vCPUs (AMD EPYC).", "Together these used 1.7 vCPU-hours."]}}